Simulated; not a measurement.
{"formula": "C16H8N2", "space_group": "P-1", "property": "band gap", "method": {"name": "HSE06, without phonons or spin–orbit coupling, but for the values that name the coupling", "program": "dft", "known_error": ""}, "notes": ["Coordinates of k are in the reciprocal axes of the conventional cell."], "structure": {"cell": {"a": 3.739, "b": 8.262, "c": 9.004, "alpha": 72.6, "beta": 78.53, "gamma": 88.38}, "sites": [["C", "2i", 0.0111, 0.2671, 0.4085], ["C", "2i", 0.0473, 0.8461, 0.6758], ["C", "2i", 0.0934, 0.1907, 0.1653], ["C", "2i", 0.2082, 0.4158, 0.3318], ["C", "2i", 0.2969, 0.344, 0.0816], ["C", "2i", 0.3547, 0.4595, 0.1667], ["C", "2i", 0.3812, 0.2747, 0.8328], ["C", "2i", 0.4434, 0.3878, 0.9172], ["H", "2i", 0.0483, 0.1022, 0.1025], ["H", "2i", 0.1001, 0.7655, 0.4652], ["H", "2i", 0.2063, 0.963, 0.6151], ["H", "2i", 0.2574, 0.502, 0.3963], ["N", "2i", 0.327, 0.1835, 0.7632]], "relaxed_in": "r²SCAN+rVV10", "starting_structure": "a measured one from the Crystallography Open Database"}, "values": {"band_gap_eV": 2.0, "gap_type": "indirect", "valence_top_at": "zone-boundary point k = (0, 0.5, 0.5)", "conduction_bottom_at": "zone-boundary point k = (0, 0.5, 0)", "least_direct_gap_eV": 2.08, "least_direct_gap_at": "zone-boundary point k = (0, 0.5, 0)", "band_gap_with_spin_orbit_eV": 2.0}, "ground_state": {"method": "r²SCAN+rVV10", "program": "dft", "energy_above_hull_meV_per_atom": 248, "band_gap_eV": 1.5, "magnetic_order": "none"}, "notes_on_the_results": {"notes": ["Spin–orbit coupling doesn't change the gap in r²SCAN on this structure, and so is taken not to change HSE06's."]}, "run_times": {"this_property": ["HSE06 single point with band energies (26 atoms, 63 k-points, bands at 7 k-points): 39 s on 16 vCPUs (Intel Xeon).", "r²SCAN single point, 2 runs (26 atoms): 4 s (48 k-points) and 15 s (160 k-points) on 16 vCPUs.", "r²SCAN single point with band energies, 3 runs (26 atoms, 48 k-points): from 4 s (bands at 15 k-points) to 8 s (bands at 140 k-points) on 16 vCPUs (AMD EPYC), summing to 17 s.", "r²SCAN+SOC single point with band energies (26 atoms, 48 k-points, with a search for the band edges over many further k-points): 21 s on 16 vCPUs (Intel Xeon).", "Together these used 26 vCPU-minutes.", "Of these, the runs added for a study of the band edges with spin–orbit coupling (methods run: r²SCAN, r²SCAN+SOC) used 15 vCPU-minutes.", "A calculation may also rest on runs that weren't added for it."]}}